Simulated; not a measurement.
{"formula": "CuSeO4", "space_group": "Pnma", "property": "a calculation that gave no result", "of": {"calculation": "magnetocrystalline anisotropy", "settings": {"functional": "r2SCAN", "self-consistent": false}}, "method": {"name": "magnetocrystalline anisotropy, for the crystal as relaxed in r²SCAN", "program": "dft"}, "notes": ["The remaining notes are on the crystal's structure and ground state.", "r²SCAN can choose the wrong magnetic order, or give one to a crystal that really has none."], "caution": "The crystal's structure or ground state is in some doubt; see the notes after the results.", "structure": {"cell": {"a": 8.811, "b": 6.752, "c": 5.002}, "sites": [["Cu", "4a", 0, 0, 0], ["Se", "4c", 0.1848, 0.25, 0.4473], ["O", "4c", 0.1267, 0.25, 0.7553], ["O", "4c", 0.3773, 0.25, 0.4209], ["O", "8d", 0.1323, 0.0444, 0.2959]], "relaxed_in": "r²SCAN", "starting_structure": "a calculated one from the Materials Project"}, "ground_state": {"method": "r²SCAN", "program": "dft", "energy_above_hull_meV_per_atom": 0, "magnetic_order": "antiferromagnetic"}, "notes_on_the_results": {"notes": ["The anisotropy is not settled, since the spins' response to spin–orbit coupling could not be solved in second variation. Self-consistent runs, which don't need that response, weren't made.", "The remaining notes are on the crystal's structure and ground state.", "Without a U, the gap in r²SCAN of a compound with moments on an open d shell can be several times too narrow."]}, "run_times": {"this_calculation": ["r²SCAN single point with force-theorem magnetic anisotropy, stopped by an error (24 atoms, 32 k-points, spin-polarised): 44 s on 16 vCPUs (AMD EPYC).", "r²SCAN single point (24 atoms, 32 k-points, spin-polarised): 63 s on 4 vCPUs (AMD EPYC).", "pymatgen, Ewald sums of magnetic dipoles: 1 s on 4 vCPUs (AMD EPYC).", "Together these used 16 vCPU-minutes."]}}